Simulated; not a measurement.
{"formula": "LaO(O2)", "space_group": "Cmcm", "property": "quasiparticle band gap", "method": {"name": "G₀W₀ from r²SCAN, without phonons or spin–orbit coupling, but for the values that name the coupling", "program": "VASP 6.6.1", "known_error": "We have no test on such magnets, and in our tests on 16 magnetic insulators of 3d metals, G₀W₀ from r²SCAN missed the measured gap, mostly an optical one, by 0.35 eV on average and by 1.1 at worst, and was usually too narrow."}, "notes": ["Whether the gap is direct is judged in the zone of the magnetic cell, which is twice as large as the crystal's primitive cell and folds its bands.", "VASP gives the quasiparticle levels, in the ground state's magnetic order, and our own scripts extrapolate them in k-points and basis and interpolate them between k-points.", "The remaining notes are on the crystal's structure and ground state.", "r²SCAN can choose the wrong magnetic order, or give one to a crystal that really has none."], "caution": "The crystal's structure or ground state is in some doubt; see the notes after the results.", "values": {"band_gap_eV": 1.58, "gap_type": "indirect, but nearly direct", "least_direct_gap_eV": 1.69, "numerical_error_eV": 0.2, "band_gap_with_spin_orbit_eV": 1.58, "band_gap_in_r²SCAN_eV": 0.79, "quasiparticle_weight_at_valence_top": 0.64, "quasiparticle_weight_at_conduction_bottom": 0.64}, "structure": {"cell": {"a": 4.089, "b": 12.915, "c": 4.079}, "sites": [["La", "4c", 0, 0.1538, 0.25], ["O", "4c", 0, 0.741, 0.25], ["O", "8g", 0.1614, 0.4429, 0.25]], "relaxed_in": "r²SCAN", "starting_structure": "a calculated one from the Alexandria database"}, "ground_state": {"method": "r²SCAN", "program": "our DFT code", "energy_above_hull_meV_per_atom": 59, "band_gap_eV": 0.81, "magnetic_order": "antiferromagnetic", "kind_of_order_is_decided_in_this_method": false}, "notes_on_the_results": {"notes": ["By their charge within the atoms' spheres, the states at the top are 70% O p, and those at the bottom 75% O p. At the k-points that were calculated, the lowest empty level with 35% or more of its charge in d orbitals lies 5.23 eV above the bottom. It has 42% in them, with most on La. In r²SCAN that margin is 5.10 eV. The bands are mixed, so counting d levels from another share moves G₀W₀'s margin, to 5.71 eV from 50%. In these runs r²SCAN's own gap is 0.79 eV. The electrons' permittivity ε∞, in the RPA on r²SCAN's orbitals, is 5.7 on the finest mesh. The quasiparticles' weights Z are 0.64 at the top and 0.64 at the bottom.", "Convergence: meshes of 8 and 12 k-points, with the screening and the empty bands cut off at 100 eV, put the two edge states 1.64 eV apart. Extrapolating the mesh changes that by −0.07 eV, and extrapolating the basis by +0.01 eV. These steps are numerical, and only their sum is G₀W₀'s gap. The basis's effect was found on a coarse mesh, in the chemical cell with parallel spins, with cutoffs of up to 400 eV, and carried to these states by a fit on their orbitals. The gap's numerical error is about ±0.20 eV, mostly from the basis.", "With spin–orbit coupling and the spins along c, the gap is 1.58 eV and the lowest empty d level lies 5.23 eV above the bottom. The shifts are those of like states in self-consistent r²SCAN, at the edges' k-points and others near them in energy. That run starts from the collinear filling of the orbitals, and tries no other.", "The remaining notes are on the crystal's structure and ground state.", "The crystal's relaxation began in space group P2_1/m with 8 atoms in the primitive cell, and ended within 0.03 Å of the higher symmetry of space group Cmcm.", "The magnetic order is undecided, since the lowest states are too close to rank with confidence.", "The gap depends on the order: in r²SCAN and on the same k-points, another state, with a net moment of 1.0 μB per formula unit, has a gap that is 0.27 eV narrower."]}, "run_times": {"this_property": ["Our DFT code, r²SCAN single point with band energies (16 atoms, 200 k-points, bands at 4 k-points, spin-polarised): 14 s on 16 vCPUs (Intel Xeon)."]}}